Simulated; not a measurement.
{"formula": "AgCuF4", "space_group": "C2/c", "property": "a calculation that gave no result", "of": {"calculation": "magnetocrystalline anisotropy", "settings": {"functional": "r2SCAN", "self-consistent": false}}, "method": {"name": "magnetocrystalline anisotropy, for the crystal as relaxed in r²SCAN+U (U = 3 eV on Cu)", "program": "dft"}, "notes": ["The remaining notes are on the crystal's structure and ground state.", "r²SCAN+U can choose the wrong magnetic order, or give one to a crystal that really has none.", "Where Cu is beyond divalent, the gap and the moments can be false: r²SCAN with a U gave both to LaCuO₃, whose films are paramagnetic metals (Wang et al., arXiv:2504.07369, 2025)."], "caution": "The crystal's structure or ground state is in some doubt; see the notes after the results.", "structure": {"cell": {"a": 7.22, "b": 10.409, "c": 5.261, "beta": 132.47}, "sites": [["Ag", "4e", 0, 0.1307, 0.25], ["Cu", "4e", 0, 0.6148, 0.25], ["F", "8f", 0.1473, 0.2623, 0.6629], ["F", "8f", 0.2314, 0.4931, 0.3178]], "relaxed_in": "r²SCAN+U (U = 3 eV on Cu)", "starting_structure": "a calculated one from the Alexandria database"}, "ground_state": {"method": "r²SCAN+U", "program": "dft", "energy_above_hull_meV_per_atom": 66, "magnetic_order": "ferrimagnetic"}, "notes_on_the_results": {"notes": ["The anisotropy is not settled, since second variation couldn't be solved, and self-consistent runs alone aren't made for an order of so low a symmetry. The finest k-mesh has 125 points, with a smearing of 0.05 eV.", "The remaining notes are on the crystal's structure and ground state.", "The crystal has moments on Ag, which has no U, and in our tests on such compounds the gap in r²SCAN+U was typically a third of HSE06's."]}, "run_times": {"this_calculation": ["r²SCAN single point with force-theorem magnetic anisotropy, stopped by an error (12 atoms, 5×5×5 k-mesh, spin-polarised): 41 s on 16 vCPUs (Intel Xeon).", "r²SCAN single point (12 atoms, 5×5×5 k-mesh, spin-polarised): 59 s on 4 vCPUs (Intel Xeon).", "pymatgen, Ewald sums of magnetic dipoles: 1 s on 4 vCPUs (AMD EPYC).", "Together these used 15 vCPU-minutes."]}}